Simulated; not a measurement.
{"formula": "W5NiIr4", "space_group": "P4/mmm", "property": "optical response and colour of a metal", "method": {"name": "r²SCAN", "program": "dft", "known_error": "In our tests on 21 metals, its reflectance near 633 nm missed the measured one by 4 percentage points in the median, but by 19 to 28 in copper, TiN and AuAl₂, and in an earlier test by 38 in VN."}, "notes": ["The spectrum is that of independent particles, without local fields or spin–orbit coupling. The free electrons' damping isn't calculated, but taken as 0.1 eV. The transitions between bands are smeared by 0.1 eV, and their lifetimes, which would smooth peaks and dips, are left out.", "A reflectance is a flat surface's at normal incidence, and the colour is that of its mirror reflection in daylight. They and ε are means over polarisations. The film is free-standing and has that mean ε, and the sunlight is AM1.5G. The sphere is far smaller than the wavelength, and a value for a range is a mean over photon energy.", "The lowest plasmon is taken as the first energy at which ε₁ rises through zero with an ε₂ under 2, or under 5 if that zero is sharp."], "structure": {"cell": {"a": 2.746, "c": 19.291}, "sites": [["W", "1a", 0, 0, 0], ["W", "2g", 0, 0, 0.2033], ["W", "2g", 0, 0, 0.4065], ["Ni", "1d", 0.5, 0.5, 0.5], ["Ir", "2h", 0.5, 0.5, 0.1017], ["Ir", "2h", 0.5, 0.5, 0.3049]], "relaxed_in": "r²SCAN", "starting_structure": "a calculated one from the Alexandria database"}, "values": {"unscreened_plasma_energy_of_free_electrons_eV": 6.17, "least_unscreened_plasma_energy_over_polarisations_eV": 4.46, "polarisation_of_plasmon_and_onset": "across c", "lowest_plasmon_eV": null, "interband_onset_eV": null, "reflectance_percent": {"450 nm": 58, "550 nm": 57, "633 nm": 59, "650 nm": 59}, "permittivity_at_633_nm": {"ε1": 2.4, "ε2": 30}, "interband_ε2": {"0.5 eV": 51, "0.75 eV": 42, "1 eV": 33, "1.25 eV": 32, "1.5 eV": 29, "2 eV": 29, "3 eV": 23, "5 eV": 15}, "colour_CIELAB": {"L*": 81, "a*": 0, "b*": 0, "C*": 0}, "sunlight_absorbed_by_an_opaque_piece_percent": 37, "daylight_through_a_10_nm_film_percent": 15, "width_of_hyperbolic_range_eV": 0.0, "absorption_of_a_small_sphere_in_water_um2_per_um3": {"400 to 700 nm": 9.2, "700 to 1350 nm": 4.2}, "mean_interband_ε2_from_800_to_2500_nm": 35}, "ground_state": {"method": "r²SCAN", "program": "dft", "energy_above_hull_meV_per_atom": 59, "magnetic_order": "none"}, "notes_on_the_results": {"notes": ["The free electrons' plasma energy is 6.17 eV (6.9 across c and 4.5 along c). The plasmon is given for light polarised across c, where the crystal conducts best. That polarisation's ε₁ first rises through zero at 1.46 eV, but with an ε₂ of 33 that is too damped to count as a plasmon. That polarisation has no plasmon up to 24 eV.", "For light polarised across c, the ε₂ of the transitions between bands is already over 1 at 0.3 eV, the lowest energy that is looked at, so no onset is given.", "At 633 nm, by axis, ε is −0.86 + 34i across c and 9.0 + 23i along c. Depending on the polarisation, it reflects 62% across c and 52% along c, a contrast of 10 points.", "The absorption of a small sphere of it in water has no strong, clear peak between 0.5 and 5 eV, but rises to 36 μm² per μm³ by 5 eV. The sphere's plasmon needs ε₁ near −3.5 and a small ε₂.", "From 2.49 eV to 4.59 eV, ε₁ is negative for one polarisation and positive for another, and that is the widest of several such stretches. But to count as hyperbolic it has to be larger in size than ε₂ in both, and no such range is 0.05 eV wide. Within that stretch it comes nearest at 3.76 eV, where ε is −3.1 + 23i across c and 2.7 + 20i along c."]}, "run_times": {"this_property": ["r²SCAN single point with independent-particle optics (10 atoms, 484 k-points, 242-point k-mesh for the optics, 176 bands, k·p interpolation between the k-points): 3.1 min on 4 vCPUs (Intel Xeon)."]}}